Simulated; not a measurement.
{"formula": "Y2BeAlBO7", "space_group": "P2_1", "property": "spin–orbit splittings at the band edges", "method": {"name": "r²SCAN with spin–orbit coupling", "program": "dft", "known_error": "In our tests on 11 semiconductors with no atom heavier than tellurium, r²SCAN's split-off energies were typically 5% under the measured ones (in Carrier and Wei, arXiv:cond-mat/0403409), while its gaps are usually too narrow, and its spin splittings have had only one test against measurement (Sakano et al., arXiv:1205.3005)."}, "notes": ["The bands, and so the gap, were made self-consistent with spin–orbit coupling, with no atom moved.", "Coordinates of k are in the reciprocal axes of the conventional cell.", "The remaining notes are on the crystal's structure and ground state.", "The gap in r²SCAN is typically 20 to 30% too narrow, by our tests."], "values": {"r²SCAN_gap_without_the_coupling_eV": 5.73, "r²SCAN_gap_with_the_coupling_eV": 5.72, "valence_top_at": "near k = (0.5, 0, −0.08)", "conduction_bottom_at": "Γ", "valence_spin_splitting_meV": 17, "valence_spin_splitting_coefficient_α_eV_Å": 0.14, "conduction_spin_splitting_meV": 0, "conduction_spin_splitting_coefficient_α_eV_Å": "under 0.05"}, "structure": {"cell": {"a": 4.706, "b": 7.311, "c": 7.325, "beta": 90.02}, "sites": [["Y", "2a", 0.0008, 0, 0.0954], ["Y", "2a", 0.0129, 0.3263, 0.4234], ["Be", "2a", 0.4475, 0.5298, 0.6134], ["Al", "2a", 0.4984, 0.6624, 0.2443], ["B", "2a", 0.4321, 0.8019, 0.8856], ["O", "2a", 0.2178, 0.0251, 0.3861], ["O", "2a", 0.2621, 0.3071, 0.1043], ["O", "2a", 0.2821, 0.3387, 0.6818], ["O", "2a", 0.2837, 0.5847, 0.4205], ["O", "2a", 0.2859, 0.7421, 0.0628], ["O", "2a", 0.292, 0.9825, 0.8409], ["O", "2a", 0.3191, 0.6775, 0.7507]], "relaxed_in": "r²SCAN", "starting_structure": "a calculated one from the Materials Project"}, "ground_state": {"method": "r²SCAN", "program": "dft", "energy_above_hull_meV_per_atom": 0, "magnetic_order": "none"}, "notes_on_the_results": {"notes": ["Without the coupling, neither edge is a threefold level that lies clear of the other bands, so no split-off energy is given.", "Spins at the valence edge: the band's two branches lie 17 meV apart. The edge lies 0.071 Å⁻¹ from the zone-boundary point k = (0.5, 0, 0), where time reversal makes them meet, and 5.5 meV higher than the band there. Near that point they part by 2αk, with a linear coefficient α of 0.14 eV Å roughly along [1 0 −3] and next to nothing across it. The spins keep mostly to one axis, roughly along [1 0 0]. Their component along it makes up 100% of their squared length, with each direction of k weighted by its splitting squared. Rashba's pattern makes up 48% of the spins' squared length, with the same weights.", "Spins at the conduction edge: the band's two branches lie within 1 meV of each other. Near Γ they have no splitting that is linear in k, or one with a coefficient under 0.05 eV Å."]}, "run_times": {"this_property": ["r²SCAN+SOC single point with band energies (24 atoms, 40 k-points, with a search for the band edges over many further k-points): 60 s on 16 vCPUs (AMD EPYC)."]}}